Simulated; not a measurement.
{"formula": "CuS", "space_group": "P6_3/mmc", "property": "relaxed structure and ground state", "method": {"name": "PBE+D3", "program": "dft", "in_general": "The crystal is relaxed with density functional theory in a plane-wave PAW code, using PBE+D3, with spin. That is PBE, a GGA functional, with the D3(BJ) correction for dispersion forces. DFT starts from a learned potential's guess (PET-MAD or PET-OMat) where that lies near the starting structure, and from the starting structure too where the guess goes far. A few collinear magnetic orders are tried wherever a moment survives, and the relaxation keeps the starting symmetry unless such an order lowers it. All this is at 0 K, for perfectly ordered crystals, without zero-point energy, spin–orbit coupling or a Hubbard U."}, "structure": {"cell": {"a": 3.753, "c": 16.215}, "sites": [["Cu", "2c", "1/3", "2/3", 0.25], ["Cu", "4f", "1/3", "2/3", 0.6071], ["S", "2d", "1/3", "2/3", 0.75], ["S", "4e", 0, 0, 0.0649]], "relaxed_in": "PBE+D3", "starting_structure": "a measured one from the Crystallography Open Database", "before_relaxation": {"space_group": "P6_3/mmc", "cell": {"a": 3.796, "c": 16.382}, "sites": [["Cu", "2c", "1/3", "2/3", 0.25], ["Cu", "4f", "1/3", "2/3", 0.6072], ["S", "2d", "1/3", "2/3", 0.75], ["S", "4e", 0, 0, 0.0637]]}}, "values": {"volume_Å3_per_atom": 16.48, "density_g_per_cm3": 4.82, "formation_energy_eV_per_atom": -0.189, "band_gap_eV": 0.0, "magnetic_order": "none"}, "measured": ["Measured at an unlisted temperature: a = 3.796 Å and c = 16.382 Å (Ohmasa et al., Mineralogical Journal, 1977; COD 9009723). The relaxed volume is 3.2% smaller. In the measured cell, the relaxed fractional coordinates put every atom within 0.02 Å of its measured place."], "notes_on_the_results": {"notes": ["Relaxed CuS: space group P6_3/mmc, 12 atoms in the primitive cell, 16.48 Å³ per atom, 4.82 g/cm³", "Neighbours: Cu1 has 3 S at 2.17 Å [CuS₃ trigonal plane]. Cu2 has 4 S (3 at 2.27 and 1 at 2.32 Å) [CuS₄ tetrahedron]. S1 has 5 Cu (3 at 2.17 and 2 at 2.32 Å). S2 has 1 S at 2.10 Å and 3 Cu at 2.27 Å. The shortest Cu–Cu distance is 3.17 Å.", "Formation energy: −0.189 eV per atom, from fcc Cu (space group Fm-3m) and orthorhombic S₈ (space group Fddd).", "Magnetism: no moments. No lower state came from starting with parallel spins.", "Band gap (PBE+D3): none, so it is a metal. Its electrons could fill whole bands, but these overlap the next by at least 1.70 eV. The density of states at the Fermi level, averaged over about 0.1 eV, is 0.28 per eV per atom."]}, "run_times": {"this_calculation": ["PBE+D3 single point, 5 runs (12 atoms): from 4 s (300 k-points, light settings) to 17 s (300 k-points, spin-polarised, light settings) on 4 vCPUs (AMD EPYC), summing to 48 s.", "PBE+D3 relaxation (12 atoms, 300 k-points, 5 steps): 29 s on 4 vCPUs (AMD EPYC).", "PBE+D3 single point with band energies (12 atoms, 363 k-points, bands at 108 k-points): 17 s on 4 vCPUs (AMD EPYC).", "s-dftd3, D3 dispersion energies at several volumes (12 atoms): 1 s on 4 vCPUs (AMD EPYC).", "Together these used 6.3 vCPU-minutes."]}}